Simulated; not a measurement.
{"formula": "TlNiCl3", "space_group": "P6_3/mmc", "property": "magnetic ground state among collinear orders", "method": {"name": "r²SCAN+U (U = 2.4 eV on Ni)", "program": "dft", "known_error": "On oxides and halides with a U in our tests, it told rightly whether a magnet has a net moment or is an antiferromagnet in 158 of 184, missed measured ordered moments by 0.3 μB on average, and gave an order to 10 of 11 that really have none. Its competing phases and elements may have used any of our builds. Put on one zero, their energies agreed within 0.13 meV per atom in nine of ten, but about one magnetic run in fifty ended in another state."}, "notes": ["The moments are spins alone, and a site's is that within a sphere whose radius is about 0.4 of its atom's shortest bond.", "The values with spin–orbit coupling rest on a further run, with no atom moved and the spins started along c. All the others leave it out.", "In our tests on five chlorides and bromides, the gap in r²SCAN with a U was up to 1.5 eV too narrow."], "caution": "Some of these results are doubtful; see the notes after them.", "structure": {"cell": {"a": 6.886, "c": 5.883}, "sites": [["Tl", "2c", "1/3", "2/3", 0.25], ["Ni", "2a", 0, 0, 0], ["Cl", "6h", 0.84, 0.68, 0.25]], "relaxed_in": "r²SCAN+U (U = 2.4 eV on Ni)", "starting_structure": "a calculated one from the Materials Project"}, "values": {"magnetic_order": "antiferromagnetic", "kind_of_order_is_decided_in_this_method": true, "net_moment_μB_per_formula_unit": 0.0, "site_moments_μB": {"Ni": [1.66, -1.66]}, "with_spin_orbit": {"sizes_of_spin_moments_μB": {"Ni": 1.66}}, "without_it_on_the_same_k_points": {"sizes_of_spin_moments_μB": {"Ni": 1.66}}, "list_of_orders": [{"order": "the ground state's order (spins opposed in all of the Ni–Ni pairs at 2.95 Å and 2/3 at 6.89 Å)", "energy_meV_per_magnetic_atom": -6.5}, {"order": "spins opposed in all of the Ni–Ni pairs at 2.95 Å and none at 6.89 Å", "energy_meV_per_magnetic_atom": -5.5}, {"order": "spins opposed in half of the Ni–Ni pairs at 2.95 Å and 2/3 at 6.89 Å", "energy_meV_per_magnetic_atom": -4.2}, {"order": "spins opposed in half of the Ni–Ni pairs at 2.95 Å and none at 6.89 Å", "energy_meV_per_magnetic_atom": -2.6}, {"order": "parallel spins", "energy_meV_per_magnetic_atom": 0}]}, "ground_state": {"method": "r²SCAN+U", "program": "dft", "energy_above_hull_meV_per_atom": 0}, "notes_on_the_results": {"notes": ["By their coarse meshes of k-points, the list's energies can be several meV off.", "Spins are opposed in all of the Ni–Ni pairs at 2.94 Å. The spins form alternating (102) layers, 2.6 Å apart.", "This is the lowest state found from seven collinear starts. The list's distances and energies, per Ni, are from rougher runs with fewer k-points, on the structure relaxed from parallel spins. With the two compared states relaxed and with the full k-points, this state lies 6.8 meV per Ni below parallel spins. The list leaves out further states, from −2.0 up."]}}